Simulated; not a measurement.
{"material": "Pd(001) on Bi₂O₃(−101) (bismite structure)", "family": "metal films on oxides and halides", "design": {"metal": "Pd(001)", "substrate": "Bi2O3(-101)"}, "interface": "Pd(001) on Bi₂O₃(−101) (bismite structure)", "metal_structure": "fcc", "model": "A clean film on a clean face, at 0 K. It is strained to a common cell with at least six of its atoms to a layer, and never to a smaller one or a multiple of that, even where the two lattices match, so it usually meets the face at many different sites. The work of adhesion is the work to part them, or twice the metal's surface energy if that is less. The contact angle follows from it by the Young–Dupré equation.", "method": "r²SCAN+rVV10 with PAW at 450 eV, in the DFT code. The learned potential PET-MAD searched for the face's reconstruction and the film's placing, and DFT relaxed the lowest that it found, with the ceramic's lower half held and the film's outer layers rigid. There is no dipole correction. Each material's crystal and surface energy, and an insulator's band edges, were calculated once beforehand, and aren't among this design's timed runs.", "check_against_measurements": {"summary": "The work of adhesion was compared with published wetting, mostly read at second hand (Harding 1970, Ogino 1973, Li 1992, Gladkikh 2015, and others). Nearly all is of liquid drops, whose works were divided by 0.78, the median ratio of the liquids' measured tensions to the calculated surface energies. On 46 pairs, changes were 0.73 J/m² off, against 0.84 for predicting none, but changes of substrate alone were no better than predicting none, and Fe, Co and Ni on silica came out about 1 J/m² too low. So the least change is supported only for a change of metal. A single contact angle, fitted to all pairs, does better, at 0.60. Pairs that reacted in the laboratory were left out, though some are allowed here, such as Ti on MgO. The angle was not scored, and the height and the barrier are unchecked. Three pairs that were found later, on Y₂O₃ and BaTiO₃, were missed by 0.4 to 0.6 J/m², and leave those figures nearly as they are. Only 16 of the listed crystals were compared, so the rest are unchecked, as are films of Sb, Bi and compounds.", "properties": {"work of adhesion": {"bar": "missed, with an error in a change of 0.73 J/m² where at most 0.45 was allowed, and 73% of signs right where 80% were needed", "least_change_taken_as_resolved": "0.8 J/m²"}}, "failed": {"a work of adhesion's change between two substrates": "an error in a change of 0.68 J/m², against a bar of 0.45 and 0.60 for predicting no change"}}, "warnings": ["There is no spin–orbit coupling, which weakens the bonds of metallic bismuth, and lowers the conduction edge of a compound of lead or bismuth."], "work_of_adhesion_J_per_m2": 1.21, "work_to_part_J_per_m2": 1.21, "work_to_part_before_sides_relax_J_per_m2": 1.5, "work_to_part_by_PET_MAD_J_per_m2": 0.74, "given_back_as_sides_relax_J_per_m2": {"film": 0.04, "ceramic": 0.25}, "contact_angle_degrees": 115, "metal_surface_energy_J_per_m2": 2.1, "ceramic_surface_energy_mean_of_both_faces_J_per_m2": 0.58, "first_layer_above_highest_ceramic_atom_angstrom": 2.15, "first_layer_to_nearest_ceramic_atom": {"Pd–O": {"least_angstrom": 2.12, "mean_angstrom": 3.1, "film_atoms": 8, "film_atoms_near_the_least": 2, "near_means_within_angstrom": 0.35}, "Pd–Bi": {"least_angstrom": 2.7, "mean_angstrom": 2.98, "film_atoms": 8, "film_atoms_near_the_least": 5, "near_means_within_angstrom": 0.35}}, "in_the_top_angstrom_of_a_cell_of_the_bare_face": "4 Bi and 5 O", "area_angstrom2": 60.5, "film_principal_strains": [0.0379, -0.0375], "angle_as_laid_between_film_shortest_in_plane_bond_and_face_shortest_repeat_degrees": 47.2, "k_mesh": [4, 3, 1], "electron_barrier_with_HSE06_edges_eV": 1.84, "ceramic_HSE06_gap_on_its_mesh_eV": 3.32, "barrier_range_over_the_middle_atoms_eV": 0.76, "barrier_definition": "The bulk's HSE06 conduction edge, lined up on the electrostatic potential at the slab's middle atoms, less the slab's r²SCAN+rVV10 Fermi level. The range is the span of those atoms' line-ups. That span is between single sites of a thin, relaxed slab, and isn't the mean's error. In 173 test designs the innermost atoms alone moved the mean by at most about 0.25 eV.", "bulk_HSE06_and_r2SCAN_edges_seconds_on_16_CPUs": 382, "crystals": ["Bi₂O₃ is indexed in P21/c, with a = 5.855 Å, b = 8.078 Å, c = 7.450 Å, β = 112.7°, as DFT relaxed it. It started from the Crystallography Open Database's entry 1526458, which PET-MAD relaxed first."], "structure_relaxed_by_PET_MAD": {"cell_angstrom": [[7.492, 0.0, 0.0], [0.0, 8.078, 0.0], [0.0, 0.0, 28.008]], "elements": ["O", "O", "Bi", "Bi", "O", "O", "Bi", "Bi", "O", "O", "O", "O", "Bi", "Bi", "O", "O", "Bi", "Bi", "O", "O", "O", "O", "Bi", "Bi", "O", "O", "Bi", "Bi", "O", "O", "O", "O", "Bi", "Bi", "O", "O", "Bi", "Bi", "O", "O", "Pd", "Pd", "Pd", "Pd", "Pd", "Pd", "Pd", "Pd", "Pd", "Pd", "Pd", "Pd", "Pd", "Pd", "Pd", "Pd", "Pd", "Pd", "Pd", "Pd", "Pd", "Pd", "Pd", "Pd", "Pd", "Pd", "Pd", "Pd", "Pd", "Pd", "Pd", "Pd"], "positions_angstrom": [[3.703, 2.321, 5.659], [6.666, 3.661, 6.012], [1.277, 2.805, 5.5], [4.377, 0.269, 5.749], [2.112, 4.674, 5.866], [6.638, 0.761, 6.08], [4.543, 4.333, 5.652], [0.209, 6.964, 5.895], [2.162, 7.916, 6.366], [5.519, 6.319, 6.51], [1.11, 2.402, 7.571], [4.345, 0.461, 7.842], [6.369, 2.328, 7.797], [1.833, 4.733, 8.411], [0.348, 6.73, 7.961], [4.498, 4.21, 7.813], [2.276, 0.233, 8.463], [5.592, 5.94, 8.602], [7.208, 4.432, 9.211], [2.94, 6.463, 9.43], [6.18, 1.931, 10.564], [2.191, 3.96, 10.504], [3.93, 2.368, 11.026], [7.017, 8.03, 11.345], [4.779, 4.189, 11.821], [1.291, 1.598, 11.711], [7.576, 3.59, 11.324], [3.032, 5.917, 11.777], [4.98, 7.574, 11.984], [0.685, 5.949, 12.067], [3.831, 1.942, 13.099], [7.122, 0.319, 13.44], [1.584, 1.348, 13.836], [4.676, 3.892, 14.114], [2.607, 7.534, 13.653], [7.31, 3.73, 14.315], [4.85, 8.07, 14.082], [0.761, 5.719, 14.232], [2.631, 4.653, 13.622], [5.462, 5.975, 14.482], [9.241, 1.634, 16.62], [7.39, -0.396, 16.607], [9.257, 5.634, 16.758], [7.354, 3.571, 16.388], [5.468, 1.612, 16.545], [11.063, -0.392, 16.663], [5.476, 5.72, 16.542], [11.094, 3.639, 16.665], [11.111, 1.644, 18.602], [9.21, -0.387, 18.626], [11.146, 5.65, 18.622], [9.174, 3.633, 18.593], [7.333, 1.632, 18.558], [5.49, -0.375, 18.592], [7.303, 5.66, 18.587], [5.535, 3.636, 18.542], [9.222, 1.629, 20.562], [7.35, -0.39, 20.562], [9.222, 5.668, 20.562], [7.35, 3.649, 20.562], [5.477, 1.629, 20.562], [11.095, -0.39, 20.562], [5.477, 5.668, 20.562], [11.095, 3.649, 20.562], [11.095, 1.629, 22.508], [9.222, -0.39, 22.508], [11.095, 5.668, 22.508], [9.222, 3.649, 22.508], [7.35, 1.629, 22.508], [5.477, -0.39, 22.508], [7.35, 5.668, 22.508], [5.477, 3.649, 22.508]]}, "structure_relaxed_by_DFT": {"cell_angstrom": [[7.492, 0.0, 0.0], [0.0, 8.078, 0.0], [0.0, 0.0, 28.008]], "elements": ["O", "O", "Bi", "Bi", "O", "O", "Bi", "Bi", "O", "O", "O", "O", "Bi", "Bi", "O", "O", "Bi", "Bi", "O", "O", "O", "O", "Bi", "Bi", "O", "O", "Bi", "Bi", "O", "O", "O", "O", "Bi", "Bi", "O", "O", "Bi", "Bi", "O", "O", "Pd", "Pd", "Pd", "Pd", "Pd", "Pd", "Pd", "Pd", "Pd", "Pd", "Pd", "Pd", "Pd", "Pd", "Pd", "Pd", "Pd", "Pd", "Pd", "Pd", "Pd", "Pd", "Pd", "Pd", "Pd", "Pd", "Pd", "Pd", "Pd", "Pd", "Pd", "Pd"], "positions_angstrom": [[3.703, 2.321, 5.659], [6.666, 3.661, 6.012], [1.277, 2.805, 5.5], [4.377, 0.269, 5.749], [2.112, 4.674, 5.866], [6.638, 0.761, 6.08], [4.543, 4.333, 5.652], [0.209, 6.964, 5.895], [2.162, 7.916, 6.366], [5.519, 6.319, 6.51], [1.11, 2.402, 7.571], [4.345, 0.461, 7.842], [6.369, 2.328, 7.797], [1.833, 4.733, 8.411], [0.348, 6.73, 7.961], [4.498, 4.21, 7.813], [2.276, 0.233, 8.463], [5.592, 5.94, 8.602], [7.208, 4.432, 9.211], [2.94, 6.463, 9.43], [6.212, 1.928, 10.542], [2.21, 3.967, 10.506], [3.97, 2.354, 11.009], [7.072, 8.017, 11.314], [4.811, 4.188, 11.756], [1.327, 1.589, 11.677], [7.58, 3.586, 11.306], [3.054, 5.874, 11.729], [5.022, 7.616, 11.93], [0.696, 5.951, 12.034], [3.878, 1.941, 13.07], [7.176, 0.302, 13.405], [1.597, 1.366, 13.802], [4.728, 3.904, 14.108], [2.639, 7.56, 13.65], [7.246, 3.738, 14.28], [4.863, 8.065, 14.028], [0.794, 5.677, 14.198], [2.617, 4.595, 13.554], [5.441, 5.981, 14.433], [9.233, 1.61, 16.589], [7.358, -0.384, 16.607], [9.246, 5.67, 16.723], [7.341, 3.563, 16.413], [5.446, 1.594, 16.52], [11.066, -0.382, 16.633], [5.474, 5.704, 16.539], [11.072, 3.629, 16.625], [11.098, 1.638, 18.571], [9.208, -0.372, 18.591], [11.119, 5.657, 18.586], [9.181, 3.627, 18.551], [7.325, 1.649, 18.532], [5.478, -0.38, 18.561], [7.31, 5.648, 18.553], [5.498, 3.644, 18.511], [9.216, 1.63, 20.5], [7.343, -0.389, 20.5], [9.216, 5.67, 20.5], [7.343, 3.65, 20.5], [5.47, 1.63, 20.5], [11.089, -0.389, 20.5], [5.47, 5.67, 20.5], [11.089, 3.65, 20.5], [11.089, 1.63, 22.446], [9.216, -0.389, 22.446], [11.089, 5.67, 22.446], [9.216, 3.65, 22.446], [7.343, 1.63, 22.446], [5.47, -0.389, 22.446], [7.343, 5.67, 22.446], [5.47, 3.65, 22.446]]}, "notes_on_the_results": {"warnings": ["The ceramic's top, from which the height is taken, is at its highest O, and 0.35 Å above the bare face's. Of the atoms in its outer 1 Å, 2 of 6 O have risen by 0.39 to 0.59 Å and 2 of 4 Bi have risen by 0.11 Å. The rest have kept their heights within 0.1 Å."]}, "run_times": ["search of a film's placings with PET-MAD (72 atoms): 120 s on 16 vCPUs (AMD EPYC).", "r²SCAN+rVV10 relaxation of a slab, 5 runs (32 to 72 atoms): 57 to 308 s each on 16 vCPUs (AMD EPYC).", "r²SCAN+rVV10 levels of a slab (72 atoms): 77 s on 16 vCPUs (AMD EPYC)."]}